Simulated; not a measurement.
{"formula": "SrScBS4", "space_group": "P2_1/m", "property": "orbital make-up of the electronic states", "method": {"name": "r²SCAN, with Löwdin's projections of the states", "program": "our DFT code", "known_error": "In our tests on 61 crystals, our DFT code and VASP agreed within 0.05 eV on a centre and 1 point on a share nine times in ten, but another choice of orbitals often changes a share by 10 to 60% of itself, and typically moves a centre by 0.1 eV, or by 0.3 for an early metal's d and 0.7 for a metal's p."}, "notes": ["Our DFT code projects the states on free atoms' orbitals, made orthogonal by Löwdin's method, and our own script averages over energy, so counts and shares are approximate.", "A shell's centre is the mean energy of the middle 80% of its filled states, over all its element's atoms, and its marks are the means around their 10% and 90% points. Its count includes its share of the bonds, so a formally empty shell has one too.", "Energies are from the valence-band top, and states are counted down to −17 eV. A shell may have gaps between its marks, so its centre is a mean and needn't be a level. Weight in a distant band can pull a mark far out, and the centre too.", "The shares of the highest filled and the lowest empty state are means over any states that are degenerate with them. Those within 0.3 eV can differ, since a flatter band nearby can outweigh that state.", "The rest of the states lies in shells that aren't named, such as most elements' outer s, or in no orbital, as between the atoms. Most metals' empty p shells aren't projected on, so their neighbours' counts and shares take in part of that weight.", "The empty d shell of Sr is projected on for the shares, and not for the counts.", "The d shells of Sr and Sc are wide enough to take in part of the neighbours' states, so their weight in the filled states can be too high.", "The remaining notes are on the crystal's structure and ground state.", "The gap in r²SCAN is typically 20 to 30% too narrow, by our tests."], "values": {"filled_shells": {"Sc 3d": {"electrons_per_atom": 1.5, "centre_eV": null, "lower_mark_eV": null, "upper_mark_eV": -1.3}, "B 2p": {"electrons_per_atom": 2.3, "centre_eV": null, "lower_mark_eV": null, "upper_mark_eV": -3.2}, "S 3p": {"electrons_per_atom": 4.8, "centre_eV": -2.86, "lower_mark_eV": -5.6, "upper_mark_eV": -1.1}}, "shares_within_0.3_eV_of_the_valence_band_top_percent": {"S 3p": 95, "Sc 3d": 2, "Sr 4d": 1, "B 2p": 1, "the rest": 2}, "shares_within_0.3_eV_of_the_conduction_band_bottom_percent": {"Sc 3d": 73, "Sr 4d": 10, "S 3p": 7, "B 2p": 1, "the rest": 9}, "shares_of_the_highest_filled_state_percent": {"S 3p": 97, "Sc 3d": 1, "B 2p": 1, "the rest": 1}, "shares_of_the_lowest_empty_state_percent": {"Sc 3d": 68, "Sr 4d": 15, "S 3p": 7, "the rest": 9}}, "structure": {"cell": {"a": 5.992, "b": 6.264, "c": 7.788, "beta": 107.39}, "sites": [["Sr", "2e", 0.2315, 0.25, 0.433], ["Sc", "2e", 0.269, 0.25, 0.9464], ["B", "2e", 0.7216, 0.25, 0.8228], ["S", "2e", 0.9111, 0.25, 0.6576], ["S", "2e", 0.9194, 0.25, 0.0668], ["S", "4f", 0.4873, 0.509, 0.2194]], "relaxed_in": "r²SCAN", "starting_structure": "a calculated one from the Alexandria database"}, "ground_state": {"method": "r²SCAN", "program": "our DFT code", "energy_above_hull_meV_per_atom": 81, "magnetic_order": "none"}, "notes_on_the_results": {"notes": ["Part of Sc 3d lies far down, among the s bands, which pull its lower mark down to −9.5 eV, and can pull its centre too, which comes out at −2.95 eV, so neither is given as a value.", "Part of B 2p lies far down, among the s bands, which pull its lower mark down to −12.9 eV, and can pull its centre too, which comes out at −7.46 eV, so neither is given as a value."]}, "run_times": {"this_property": ["Our DFT code, r²SCAN single point with density of states, 2 runs (14 atoms, 80 k-points, 720-point k-mesh for the density of states): 23 to 32 s each on 16 vCPUs (AMD EPYC).", "Of these, the runs added for the analysis of the shells (methods run: r²SCAN) used 8.5 vCPU-minutes.", "Of these, the runs added for the analysis of the band edges (methods run: r²SCAN) used 6.1 vCPU-minutes.", "A calculation may also rest on runs that weren't added for it."]}}